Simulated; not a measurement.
{"formula": "Sc3NiIn", "space_group": "P6_3/mmc", "property": "relaxed structure and formation energy", "method": {"name": "r²SCAN", "program": "dft", "known_error": "On alloys and other crystals with few anions or none in our tests, it missed measured formation enthalpies by 0.05 eV per atom and volumes by 1.5% on average. Its competing phases and elements may have used any of our builds. Put on one zero, their energies agreed within 0.13 meV per atom in nine of ten, but about one magnetic run in fifty ended in another state."}, "notes": ["A learned potential took the relaxation's first steps, and DFT finished it. No distortion of lower symmetry was looked for, except any that an order of spins or orbitals brings, so the crystal may be unstable against one.", "The hull is built from a list of measured and predicted phases of these elements, in the same method. Most of those were relaxed by a learned potential and then loosely by DFT, which in a few left the potential's cell as it was.", "In our tests the cohesive energies of 22 transition metals missed by 0.4 eV per atom on average, and a compound carries its elements' errors in proportion.", "The states at the Fermi level are averaged over about 0.1 eV.", "The formation energy is relative to hcp Sc (ferromagnetic in r²SCAN, unlike the real metal; the moments lower that metal by about 40 meV per Sc atom), ferromagnetic fcc Ni and tetragonal In.", "Our list of phases has no other structure of this formula, so none was compared."], "caution": "Some of these results are doubtful; see the notes after them.", "values": {"formation_energy_eV_per_atom": -0.384, "energy_above_hull_meV_per_atom": 89, "cohesive_energy_eV_per_atom": 4.21, "band_gap_eV": 0.0, "states_at_fermi_level_per_eV_per_atom": 0.5, "unenhanced_sommerfeld_coefficient_mJ_per_K2_per_mol_of_atoms": 1.17, "density_g_per_cm3": 4.82, "volume_Å3_per_atom": 21.24, "magnetic_order": "none", "list_of_orders": [{"order": "another order", "energy_meV_per_magnetic_atom": -11.5}, {"order": "no moments", "energy_meV_per_magnetic_atom": 0}], "dimensions_of_bonding": 3, "is_polar": false, "nearest_neighbours_Å": {"Ni–Ni": 2.48, "Sc–Ni": 2.53, "Sc–In": 3.1}, "neighbours": {"Sc": "2 Ni at 2.53 Å (59° apart), 4 In (2 at 3.10 and 2 at 3.52 Å) and 6 Sc (2 at 3.22 and 4 at 3.32 Å)", "Ni": "2 Ni at 2.48 Å and 6 Sc at 2.53 Å", "In": "12 Sc (6 at 3.10 and 6 at 3.52 Å) [anticuboctahedron]"}, "lowest_mixture_of_other_formulas": [{"formula": "Sc8NiIn3", "space_group": "P6_3mc", "share_of_atoms": 0.632, "formation_energy_eV_per_atom": -0.453, "structure_is_by_analogy": true}, {"formula": "ScNi", "space_group": "Pm-3m", "share_of_atoms": 0.253, "formation_energy_eV_per_atom": -0.466, "structure_is_from": "the Materials Project"}, {"formula": "Sc5Ni2In4", "space_group": "Pbam", "share_of_atoms": 0.116, "formation_energy_eV_per_atom": -0.594, "structure_is_from": "the Materials Project"}], "energy_above_that_mixture_meV_per_atom": 89}, "structure": {"cell": {"a": 7.032, "c": 4.959}, "sites": [["Sc", "6h", 0.8192, 0.6384, 0.25], ["Ni", "2a", 0, 0, 0], ["In", "2c", "1/3", "2/3", 0.25]], "relaxed_in": "r²SCAN", "before_relaxation": {"source": "a calculated one from the Alexandria database", "space_group": "P6_3/mmc", "cell": {"a": 7.071, "c": 4.98}, "sites": [["Sc", "6h", 0.818, 0.636, 0.25], ["Ni", "2a", 0, 0, 0], ["In", "2c", "1/3", "2/3", 0.25]]}}, "notes_on_the_results": {"notes": ["This is the lowest state found from eight collinear starts. The list's distances and energies, per Ni, are from rougher runs with fewer k-points, on the structure relaxed from parallel spins. The differences below zero are too small for those runs to tell, and the lowest had no final run."]}, "run_times": {"relaxation_and_ground_state": ["The learned potential PET-OMat, first guess at the structure, which DFT may not use (10 atoms): 7 s on 4 vCPUs (Intel Xeon).", "r²SCAN single point, 11 runs (10 atoms): from 10 s (175 k-points, light settings) to 48 s (175 k-points, spin-polarised, light settings) on 4 vCPUs (Intel Xeon), summing to 4.7 min.", "r²SCAN single point, 2 runs (20 atoms, spin-polarised, light settings): 38 s (100 k-points) and 60 s (126 k-points) on 16 vCPUs.", "r²SCAN relaxation (10 atoms, 216 k-points, 5 steps): 35 s on 4 vCPUs (Intel Xeon).", "r²SCAN single point with band energies (10 atoms, 288 k-points, bands at 116 k-points): 10 s on 16 vCPUs (AMD EPYC).", "Together these used 50 vCPU-minutes."]}}